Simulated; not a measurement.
{"formula": "FeIr8", "space_group": "I4/mmm", "property": "electric field gradients and quadrupole couplings", "method": {"name": "r²SCAN", "program": "our DFT code", "known_error": "In our tests on 74 crystals, none a known magnet or with a U, 83 quadrupole couplings lay typically 10% from the measured ones, but small ones can be far off, and in four salts with nearly degenerate d orbitals Fe's Mössbauer splittings were mostly 1.6 to 3 times too large."}, "notes": ["The gradients are for atoms at rest. Vzz is the tensor's principal value of largest size. A coupling is the size of eQVzz/h, for the isotope's tabulated quadrupole moment Q (Stone, IAEA, INDC(NDS)-0833, 2021). A site's number counts its element's sites in the structure's order. The gradients are calculated with harder PAW data than usual, which can change the gradients at elements other than Ir by about a tenth.", "Spin–orbit coupling is left out, which can move the gradients at and beside Ir. In our tests it moved some heavy elements' by next to nothing, and Bi's in Bi₂Se₃ by over half.", "The gradients are those of the magnetic state, whose order, uneven filling of the orbitals or slight distortion can give a site a gradient or an asymmetry that the structure's symmetry forbids. Where it makes a site's atoms differ, the largest is given. An NQR line leaves out the hyperfine field of that order, which would split it.", "The remaining notes are on the crystal's structure and ground state.", "r²SCAN puts the magnetic metals Cr, Fe and Co too low in energy beside many of their compounds, so one that has been made can seem unstable, most of all where that element is among its competing phases.", "r²SCAN can give a metal moments that are too large, or that the real one lacks, and can choose the wrong order."], "caution": "Some of these results are doubtful; see the notes after them.", "values": {"sites": {"Fe": {"Vzz_1e21_V_per_m2": -0.07, "asymmetry": 0.0}}}, "structure": {"cell": {"a": 8.118, "c": 3.827}, "sites": [["Fe", "2a", 0, 0, 0], ["Ir", "8h", 0.3344, 0.3344, 0], ["Ir", "8i", 0.3325, 0, 0]], "relaxed_in": "r²SCAN", "starting_structure": "a calculated one from the Alexandria database"}, "ground_state": {"method": "r²SCAN", "program": "our DFT code", "energy_above_hull_meV_per_atom": 38, "magnetic_order": "ferromagnetic"}, "notes_on_the_results": {"notes": ["By Löwdin's projections, Ir1's d orbitals hold 7.88 electrons, and dxy + dx²−y² − (dxz + dyz)/2 − dz² is +0.02, with z along the axis of Vzz; Ir2's d orbitals hold 7.89 electrons, and dxy + dx²−y² − (dxz + dyz)/2 − dz² is −0.03, with z along the axis of Vzz. These counts move charge from anions to cations, so they compare only between sites with like neighbours, and to about 0.03 electron. A positive imbalance makes Vzz more positive, but uneven p orbitals, which aren't counted, often outweigh it.", "The gradient at Ir1 and Ir2 is less sure than the known error says. In our repeats of gradients over 0.3 × 10²¹ V/m² that passed our other checks, our DFT code's and VASP's sizes differed by over a quarter at 17 of 48 sites of Ni and 12 of 44 of Ir, against 4% of all others.", "At Fe, a coarser mesh of k-points may change the gradient by up to a quarter, or by 0.04 × 10²¹ V/m² where it is small.", "Where the asymmetry is near 1, Vzz's sign and axis say little."]}, "run_times": {"this_property": ["Our DFT code, r²SCAN single point with electric field gradients, 2 runs (9 atoms, spin-polarised, 800 eV cutoff): 2.1 min (1,536 k-points) and 3.8 min (3,000 k-points) on 16 vCPUs (AMD EPYC).", "Our DFT code, r²SCAN single point (9 atoms, 648 k-points, spin-polarised): 88 s on 4 vCPUs (AMD EPYC).", "Together these used 1.7 vCPU-hours."]}}